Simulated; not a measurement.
{"formula": "Ba2La2MnW2O12", "space_group": "R-3m", "property": "phonon spectrum", "method": {"name": "harmonic phonons by finite displacements in r²SCAN+U", "program": "Our DFT code for the forces and phonopy 4.13 for the interpolation, with our own scripts for the force constants and sums", "known_error": "In our tests of r²SCAN, 11 of 136 crystals with a measured structure had an imaginary mode, and in 7 crystals whose lowest mode was at 20i to 73i cm⁻¹, VASP's lay within 9 cm⁻¹ of it."}, "notes": ["The force constants are from frozen waves at 6 distinct wavevectors, on a superlattice that is at least 11 Å across.", "Its magnetic state has less symmetry than its space group, as has any distortion that comes with it, which can split modes, and where it makes two kinds of one named point, the softer is listed.", "The LO–TO splitting is from Born charges and ε∞ found by perturbation theory in our DFT code with PBEsol+U, on the crystal as relaxed in PBEsol+U, with a U of 3.9 eV on Mn and 6.2 eV on W, so the longitudinal modes and the highest frequency are less sure than the rest.", "The optical frequencies at Γ are without the shift of the longitudinal modes.", "The zone's boundary is listed only where a wave doubles the cell.", "The dispersion's lines are in the reciprocal axes of the conventional cell, and run from Γ up to the wave that doubles the primitive cell. A point with * is interpolated, which is least sure for the lowest branches, and can make a real mode imaginary. At ζ = 0 the longitudinal modes have their shift for that direction. The moments make some equivalent directions unlike. Each line is only one of those, and its indices don't say which.", "A negative frequency is an imaginary one.", "Wavevectors q are in the reciprocal axes of the conventional cell.", "The values leave out spin–orbit coupling.", "The remaining notes are on the crystal's structure and ground state.", "In our tests on oxides of divalent Mn or Ni, the gap in r²SCAN with a U was mostly too narrow, by up to 1.8 eV.", "r²SCAN+U can choose the wrong magnetic order, or give one to a crystal that really has none."], "caution": "Some of these results are doubtful; see the notes after them.", "structure": {"cell": {"a": 5.719, "c": 27.394}, "sites": [["Ba", "6c", 0, 0, 0.1336], ["La", "6c", 0, 0, 0.2942], ["Mn", "3a", 0, 0, 0], ["W", "6c", 0, 0, 0.4202], ["O", "18h", 0.1517, 0.8483, 0.6277], ["O", "18h", 0.1655, 0.8345, 0.4513]], "relaxed_in": "r²SCAN+U (U = 1.7 eV on Mn and 3 eV on W)", "starting_structure": "a calculated one from the Materials Project"}, "values": {"has_imaginary_modes": true, "most_imaginary_frequency_cm-1": -198, "most_imaginary_at": "Γ", "highest_frequency_cm-1": 851, "optical_frequencies_at_gamma_cm-1": [-198, -125, -125, -68, -41, -40, 63, 64, 83, 83, 91, 98, 99, 100, 100, 127, 127, 129, 129, 133, 160, 178, 196, 221, 223, 223, 238, 238, 246, 248, 267, 267, 284, 299, 299, 402, 402, 406, 420, 420, 440, 457, 541, 542, 612, 612, 629, 673, 673, 682, 682, 730, 838, 845], "highest_longitudinal_frequency_at_gamma_cm-1": 847, "frequencies_at_zone_boundary_cm-1": {"q = (0, 0, 3/2)": [-197, -128, -128, -78, -49, -48, 40, 40, 53, 53, 67, 67, 70, 93, 95, 102, 107, 107, 128, 128, 132, 132, 144, 163, 188, 189, 198, 198, 233, 248, 249, 253, 253, 268, 268, 305, 305, 393, 396, 396, 400, 423, 423, 440, 465, 541, 542, 612, 612, 674, 674, 681, 681, 707, 736, 844, 851], "q = (1/2, 0, 1/2)": [-133, -131, -37, 20, 54, 61, 67, 72, 74, 76, 76, 78, 85, 102, 104, 120, 122, 125, 137, 148, 154, 156, 170, 184, 201, 208, 216, 223, 239, 247, 257, 257, 264, 294, 296, 325, 335, 368, 377, 385, 399, 407, 420, 459, 465, 548, 565, 582, 603, 632, 674, 681, 696, 739, 777, 827, 833], "q = (0, 1/2, 1)": [-131, -130, -44, 34, 61, 61, 68, 70, 74, 77, 78, 79, 88, 98, 107, 109, 115, 116, 137, 148, 154, 161, 165, 184, 189, 215, 229, 237, 238, 248, 251, 257, 269, 291, 308, 324, 338, 355, 373, 379, 402, 419, 422, 461, 461, 548, 566, 594, 604, 620, 672, 682, 698, 738, 775, 827, 832]}, "dispersion_cm-1": {"(ζ, 0, 0)": {"ζ = 0": [-198, -125, -125, -68, -40, 0, 0, 0, 63, 64, 72, 83, 91, 98, 99, 99, 99, 102, 127, 129, 129, 133, 154, 160, 178, 197, 221, 223, 223, 238, 238, 247, 264, 267, 283, 299, 299, 389, 402, 406, 407, 420, 420, 440, 457, 541, 542, 612, 628, 634, 673, 673, 682, 730, 768, 838, 845], "ζ = 3/4*": [-170, -132, -71, -42, -23, 49, 54, 62, 68, 70, 77, 80, 94, 96, 97, 105, 108, 125, 130, 134, 139, 142, 153, 156, 190, 211, 213, 220, 231, 248, 253, 254, 269, 279, 290, 304, 310, 377, 391, 392, 406, 413, 426, 451, 458, 545, 552, 607, 609, 635, 672, 682, 698, 719, 769, 836, 840], "ζ = 3/2": [-131, -130, -44, 34, 61, 61, 68, 70, 74, 77, 78, 79, 88, 98, 107, 109, 115, 116, 137, 148, 154, 161, 165, 184, 189, 215, 229, 237, 238, 248, 251, 257, 269, 291, 308, 324, 338, 355, 373, 379, 402, 419, 422, 461, 461, 548, 566, 594, 604, 620, 672, 682, 698, 738, 775, 827, 832]}, "(ζ, ζ, 0)": {"ζ = 0": [-198, -125, -125, -68, -40, 0, 0, 0, 63, 64, 70, 83, 91, 96, 99, 99, 99, 100, 127, 129, 129, 133, 153, 160, 178, 196, 221, 223, 223, 238, 238, 247, 264, 267, 283, 299, 299, 393, 402, 406, 406, 420, 420, 440, 457, 541, 542, 612, 627, 636, 673, 673, 682, 730, 767, 839, 845], "ζ = 1/3*": [-119, -116, -31, 57, 61, 62, 65, 73, 75, 75, 81, 90, 93, 99, 123, 123, 126, 134, 136, 139, 146, 155, 155, 164, 204, 216, 227, 235, 248, 254, 260, 266, 277, 296, 312, 316, 326, 351, 376, 379, 388, 416, 427, 460, 461, 562, 563, 567, 614, 624, 672, 678, 700, 760, 762, 826, 828], "ζ = 1/2": [-131, -130, -44, 34, 61, 61, 68, 70, 74, 77, 78, 79, 88, 98, 107, 109, 115, 116, 137, 148, 154, 161, 165, 184, 189, 215, 229, 237, 238, 248, 251, 257, 269, 291, 308, 324, 338, 355, 373, 379, 402, 419, 422, 461, 461, 548, 566, 594, 604, 620, 672, 682, 698, 738, 775, 827, 832]}, "(0, 0, ζ)": {"ζ = 0": [-198, -125, -125, -68, -41, -40, 0, 0, 0, 63, 64, 83, 83, 91, 99, 99, 99, 127, 127, 128, 129, 129, 145, 160, 178, 196, 223, 223, 231, 238, 238, 246, 248, 267, 267, 299, 299, 391, 402, 403, 406, 420, 420, 440, 467, 541, 542, 612, 612, 673, 673, 679, 682, 719, 730, 845, 846], "ζ = 3/4*": [-198, -127, -127, -73, -45, -44, 25, 25, 43, 60, 61, 74, 74, 91, 97, 104, 104, 119, 128, 128, 131, 131, 144, 162, 181, 194, 207, 208, 232, 247, 248, 248, 249, 267, 268, 302, 302, 392, 399, 399, 403, 422, 422, 440, 466, 541, 542, 612, 612, 674, 674, 680, 681, 712, 734, 844, 849], "ζ = 3/2": [-197, -128, -128, -78, -49, -48, 40, 40, 53, 53, 67, 67, 70, 93, 95, 102, 107, 107, 128, 128, 132, 132, 144, 163, 188, 189, 198, 198, 233, 248, 249, 253, 253, 268, 268, 305, 305, 393, 396, 396, 400, 423, 423, 440, 465, 541, 542, 612, 612, 674, 674, 681, 681, 707, 736, 844, 851]}}, "density_of_states": {"bin_width_cm-1": 50, "percent_of_modes": [2, 16, 13, 6, 9, 8, 4, 6, 5, 3, 2, 3, 4, 5, 2, 2, 4, 0], "percent_imaginary": 6.3}, "mean_frequency_cm-1": null, "zero_point_energy_meV_per_atom": null, "vibrational_entropy_J_per_K_mol_atoms": null, "isochoric_heat_capacity_J_per_K_mol_atoms": null}, "ground_state": {"method": "r²SCAN+U", "program": "our DFT code", "energy_above_hull_meV_per_atom": 41, "magnetic_order": "antiferromagnetic"}, "notes_on_the_results": {"notes": ["There are imaginary modes at 6 of the 6 wavevectors that were calculated. The lowest calculated mode is 198i cm⁻¹ at Γ. It has 100% of its kinetic energy on O, and moves the atoms mostly perpendicular to c. O moves furthest. So the crystal would distort at 0 K, unless zero-point motion prevents it. Heat can make such a structure stable, which harmonic phonons can't show.", "The sums over the modes don't count as values, since they need every mode to be real. With every imaginary mode, which is 6.3% of all, taken as a real one of the same size, the sums over the zone give a mean frequency of 302 cm⁻¹, a zero-point energy of 56.2 meV per atom, and at 298 K an entropy of 26.6 and a heat capacity of 20.1 J/(K·mol of atoms). The lowest gap in the spectrum runs from 427 to 440 cm⁻¹.", "The forces are those of its calculated antiferromagnetic order at 0 K."]}, "run_times": {"this_property": ["Our DFT code, r²SCAN+U single point, 151 runs (spin-polarised): from 55 s (38 atoms, 60 k-points) to 10 min (76 atoms, 30 k-points) on 16 vCPUs, summing to 6.9 h.", "Our DFT code, PBEsol+U single point (38 atoms, 16 k-points, spin-polarised): 37 s on 4 vCPUs (AMD EPYC).", "Our DFT code, PBEsol+U single point (38 atoms, 80 k-points, spin-polarised): 23 s on 16 vCPUs (AMD EPYC).", "Our DFT code, PBEsol+U relaxation (38 atoms, 16 k-points, spin-polarised, 10 steps): 23 s on 16 vCPUs (AMD EPYC).", "Our DFT code, PBEsol+U single point with band energies, 3 runs (38 atoms, 80 k-points, spin-polarised): from 22 s (bands at 10 k-points) to 44 s (bands at 64 k-points) on 16 vCPUs (AMD EPYC), summing to 1.7 min.", "Our DFT code, PBEsol+U DFPT permittivity and Born charges with their ground state (38 atoms, 36 k-points, 48-point k-mesh for the field's response in a reduced basis, spin-polarised): 15 min on 32 vCPUs (AMD EPYC).", "phonopy, phonon spectrum and thermal properties from given force constants (19 atoms): 8 s on 4 vCPUs (AMD EPYC).", "phonopy, phonon density of states from given force constants (19 atoms): 4 s on 4 vCPUs (AMD EPYC).", "phonopy, phonon dispersion from given force constants (19 atoms): 2 s on 4 vCPUs (AMD EPYC).", "Together these used 119 vCPU-hours."]}}